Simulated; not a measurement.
{"material": "amorphous SiO₂/largely crystalline HfO₂ with an oxide layer of 75% Th and 25% Mg", "family": "dipole layers between amorphous silica and largely crystalline hafnia", "design": {"dopant": "Th", "codopant": "Mg", "share": 25}, "added_cations_1e14_per_cm2": {"Mg": 1.81, "Th": 5.44}, "method": "Learned potentials made this structure. NEP89 quenched the two films, and PET-MAD relaxed them, and then, with every mass set to 25 u, melted the middle of the stack at 5000 K, held it at 3200 K for 4.5 ps, cooled it to 1400 K in 9 ps and then to 100 K, and relaxed it. r²SCAN at 500 eV (PAW, Γ point, dipole correction) then relaxed it for up to 12 steps, towards 0.12 eV/Å. Atoms tagged 0 stayed where the potentials put them, and those tagged 2 moved as one body. The undoped stacks' and crystalline oxides' values were calculated beforehand in the DFT code, with the same PAW files. A threshold shift is the vacuum step of a blank, which is the same stack with a layer of HfO₂, less this stack's.", "check_against_measurements": "This method missed its check: for six elements, differences between mean shifts were 0.32 V off, where 0.25 was allowed and predicting no change gives 0.44. That supports a large change's direction, and not its size. The other quantities are unchecked. No measured shift was compared for Th.", "limits": "There is no silicon channel, gate metal or fixed charge, and the layer was put at the interface by hand. The potentials have no explicit long-range electrostatics. PET-MAD's energies favour large dipoles more than r²SCAN's do, so it probably exaggerates differences between layers. The slab's free faces can set its gap. The melt's height is fixed by an assumed volume for each oxide, which the added thickness mostly repeats.", "note": "This is one small glass. Its step scatters from glass to glass by 0.6 to 1.2 V, depending on the layer, so only the mean of many is a prediction. A state's shares are as the DFT code divides it among the atoms, and another division would give other shares.", "zero_of_the_shifts": "The blank only adds HfO₂ to HfO₂, which should shift nothing, yet its vacuum step lies 0.26 ± 0.05 V from that of the stack with no layer, for an unknown cause. So the zero of these shifts is unsure by about that much, and those from the blank were mostly more negative than the measured ones.", "threshold_shift_of_all_cells_V": {"mean": -0.426, "standard_error": 0.066, "cells": 126, "mean_from_the_stack_with_no_layer": -0.151}, "r2SCAN": {"vacuum_step_hafnia_less_silica_eV": -0.47, "slab_gap_eV": 3.76, "highest_filled_state_shares": {"O": 0.95, "Si": 0.0, "Hf": 0.05, "Mg": 0.0, "Th": 0.0}, "lowest_empty_state_shares": {"O": 0.26, "Si": 0.02, "Hf": 0.0, "Mg": 0.0, "Th": 0.71}, "threshold_shift_V": -0.82, "largest_force_left_eV_per_angstrom": 0.048, "dopants": {"Mg": {"effective_coordination_number": 4.37, "oxygen_bond_angstrom": 2.044, "share_of_its_oxygens_on_Si": 0.44, "share_of_its_oxygens_on_Hf": 0.56}, "Th": {"effective_coordination_number": 5.21, "oxygen_bond_angstrom": 2.323, "share_of_its_oxygens_on_Si": 0.55, "share_of_its_oxygens_on_Hf": 0.48}}, "Si_O_Si_bridges": 39, "oxygens_on_one_Si": 18, "O_O_bonds": 0}, "structure_from_the_learned_potentials": {"cell_angstrom": [10.5, 10.5, 29.0], "elements": "O Si O Si O O O Si Si Si Si O O O O O O O Si O O O O O O O O Si Si O O O Si Si Si Si O O O O O Si O Si Si O O Si O O O Si Si Si O O Si O O O O O O O O O O Si Si O O Si O O O Hf Hf O O O O Hf Hf O O Hf O O O Hf Hf O Hf O O O O O O Hf Hf Hf O Hf Hf O O O O O O O O O Hf Hf Hf O O O O Hf Hf O O O Hf O O Hf O Hf Hf O Hf O O O O Hf O O O O O O Mg O Th O Th O Th O Th O O O Th Th O Mg O O O O", "tags": "0001110010001000011100110010001011000011000011100001111111001111101111101221112211222212211111211122221112111111111222212222221111212121221222221111111111111111111111", "positions_angstrom": [[5.39, 8.342, 5.727], [2.246, 3.444, 5.811], [2.34, 6.485, 7.795], [3.647, 9.14, 10.656], [9.08, 5.527, 10.36], [5.776, 0.405, 12.165], [1.194, 2.421, 5.094], [0.856, 8.887, 6.31], [7.723, 4.704, 10.007], [4.861, 2.137, 6.426], [2.404, 6.354, 6.166], [0.125, 1.775, 7.419], [0.602, 10.298, 11.656], [1.341, 10.381, 5.872], [5.27, 7.155, 8.043], [6.27, 3.005, 6.438], [5.158, 4.375, 8.286], [3.157, 3.78, 9.894], [0.066, 1.041, 10.752], [10.196, 2.332, 11.658], [3.773, 2.955, 5.519], [7.704, 4.504, 8.322], [7.086, 9.989, 14.36], [8.342, 6.734, 13.075], [3.962, 6.274, 5.798], [1.108, 8.76, 7.907], [2.532, 8.292, 9.869], [6.443, 4.4, 7.29], [5.823, 9.786, 6.341], [7.312, 9.922, 5.752], [7.458, 8.538, 9.416], [1.628, 7.661, 5.571], [8.719, 2.786, 12.174], [6.247, 3.422, 15.577], [0.986, 2.712, 8.399], [5.941, 8.342, 8.899], [6.418, 5.698, 6.298], [5.719, 9.681, 7.97], [3.804, 0.232, 10.461], [10.122, 8.602, 14.279], [4.353, 1.982, 7.977], [0.433, 1.247, 5.915], [5.031, 0.62, 5.868], [8.786, 10.09, 6.305], [0.903, 7.768, 14.872], [5.11, 8.4, 10.319], [3.458, 8.953, 12.224], [1.553, 7.498, 8.809], [9.752, 8.802, 6.042], [9.444, 0.815, 5.453], [1.853, 4.984, 5.476], [4.631, 1.304, 11.414], [0.116, 5.08, 10.156], [3.537, 7.762, 13.324], [9.088, 0.499, 10.206], [3.714, 2.118, 12.496], [7.227, 0.062, 12.837], [5.239, 2.419, 10.369], [0.121, 3.906, 9.046], [8.699, 10.322, 7.92], [6.569, 5.665, 10.676], [7.864, 3.323, 10.869], [7.903, 9.242, 12.091], [0.717, 6.524, 9.723], [1.153, 1.626, 9.655], [2.088, 3.343, 7.41], [0.904, 4.839, 11.537], [8.741, 9.631, 9.361], [4.43, 3.154, 9.122], [9.84, 8.6, 9.897], [8.066, 1.429, 12.809], [5.295, 6.881, 6.441], [3.13, 0.854, 18.509], [7.855, 0.438, 23.902], [7.527, 9.188, 22.089], [7.224, 4.046, 18.357], [4.914, 5.71, 19.787], [1.094, 5.868, 17.968], [10.296, 0.443, 23.851], [4.999, 9.194, 21.893], [1.26, 9.17, 18.296], [2.437, 7.444, 17.658], [1.165, 3.938, 22.378], [2.604, 3.936, 23.904], [5.046, 7.442, 23.851], [9.001, 5.688, 23.478], [8.712, 5.36, 18.406], [7.855, 3.938, 23.906], [2.278, 2.188, 22.09], [1.868, 0.155, 16.967], [7.508, 7.343, 18.241], [2.812, 3.038, 16.602], [4.032, 2.593, 18.079], [9.062, 0.138, 19.654], [2.605, 0.437, 23.904], [8.482, 2.406, 18.621], [0.526, 1.639, 17.967], [0.989, 0.469, 20.339], [7.527, 2.189, 22.09], [3.75, 5.687, 23.479], [3.751, 9.186, 23.478], [6.415, 3.939, 22.379], [0.42, 6.255, 15.188], [10.4, 5.804, 19.568], [9.684, 1.954, 16.502], [2.277, 9.188, 22.089], [6.421, 4.114, 20.136], [3.296, 0.515, 15.508], [6.183, 7.479, 20.177], [0.426, 3.899, 20.088], [2.475, 4.014, 14.187], [6.553, 9.159, 17.993], [3.644, 7.225, 19.279], [1.629, 8.611, 16.002], [7.413, 0.509, 18.544], [1.164, 0.438, 22.378], [9.001, 2.188, 23.479], [10.296, 3.943, 23.848], [10.25, 2.195, 21.894], [9.157, 7.7, 19.311], [7.856, 7.438, 23.903], [1.165, 7.438, 22.376], [9.0, 9.188, 23.478], [2.605, 7.436, 23.902], [10.249, 9.197, 21.892], [10.249, 5.697, 21.892], [10.485, 9.177, 19.829], [0.43, 0.76, 15.625], [5.586, 3.662, 17.084], [1.762, 4.697, 16.03], [2.277, 5.686, 22.089], [10.248, 1.966, 19.796], [6.415, 7.438, 22.378], [6.25, 0.307, 20.21], [6.414, 0.437, 22.377], [3.798, 4.128, 19.274], [7.528, 5.687, 22.092], [10.296, 7.443, 23.849], [0.993, 7.393, 20.296], [3.75, 2.187, 23.48], [5.0, 2.194, 21.895], [5.045, 3.942, 23.85], [5.046, 0.439, 23.85], [4.999, 5.696, 21.894], [4.717, 8.224, 14.314], [3.854, 9.052, 17.342], [3.474, 2.275, 14.627], [3.022, 6.211, 16.253], [4.635, 9.417, 19.527], [8.88, 3.878, 13.324], [5.247, 10.121, 15.855], [10.384, 3.816, 16.007], [8.724, 5.3, 15.0], [1.919, 7.559, 13.581], [2.949, 4.331, 12.074], [7.826, 3.244, 16.152], [6.152, 5.869, 18.146], [6.434, 4.781, 14.702], [6.453, 7.154, 12.3], [10.173, 8.36, 11.993], [8.142, 7.452, 16.326], [8.628, 9.243, 15.506], [5.64, 1.161, 17.707], [4.109, 6.406, 12.566], [8.385, 0.313, 16.726], [5.46, 2.169, 14.943]]}, "structure_after_r2SCAN": {"cell_angstrom": [10.5, 10.5, 29.0], "elements": "O Si O Si O O O Si Si Si Si O O O O O O O Si O O O O O O O O Si Si O O O Si Si Si Si O O O O O Si O Si Si O O Si O O O Si Si Si O O Si O O O O O O O O O O Si Si O O Si O O O Hf Hf O O O O Hf Hf O O Hf O O O Hf Hf O Hf O O O O O O Hf Hf Hf O Hf Hf O O O O O O O O O Hf Hf Hf O O O O Hf Hf O O O Hf O O Hf O Hf Hf O Hf O O O O Hf O O O O O O Mg O Th O Th O Th O Th O O O Th Th O Mg O O O O", "tags": "0001110010001000011100110010001011000011000011100001111111001111101111101221112211222212211111211122221112111111111222212222221111212121221222221111111111111111111111", "positions_angstrom": [[5.39, 8.342, 5.727], [2.246, 3.444, 5.811], [2.34, 6.485, 7.795], [3.656, 9.106, 10.652], [9.08, 5.526, 10.345], [5.83, 0.312, 12.022], [1.194, 2.421, 5.094], [0.856, 8.887, 6.31], [7.744, 4.647, 10.006], [4.861, 2.137, 6.426], [2.404, 6.354, 6.166], [0.125, 1.775, 7.419], [0.67, 10.162, 11.566], [1.341, 10.381, 5.872], [5.27, 7.155, 8.043], [6.27, 3.005, 6.438], [5.158, 4.375, 8.286], [3.137, 3.724, 9.861], [0.128, 0.941, 10.726], [10.269, 2.203, 11.682], [3.773, 2.955, 5.519], [7.704, 4.504, 8.322], [7.066, 9.736, 14.178], [8.321, 6.635, 13.071], [3.962, 6.274, 5.798], [1.108, 8.76, 7.907], [2.549, 8.258, 9.863], [6.443, 4.4, 7.29], [5.823, 9.786, 6.341], [7.312, 9.922, 5.752], [7.466, 8.51, 9.365], [1.628, 7.661, 5.571], [8.77, 2.663, 12.12], [6.228, 3.169, 15.446], [0.986, 2.712, 8.399], [5.941, 8.342, 8.899], [6.418, 5.698, 6.298], [5.719, 9.681, 7.97], [3.803, 0.188, 10.416], [10.133, 8.414, 14.182], [4.353, 1.982, 7.977], [0.433, 1.247, 5.915], [5.031, 0.62, 5.868], [8.786, 10.09, 6.305], [0.9, 7.547, 14.739], [5.12, 8.379, 10.314], [3.482, 8.888, 12.22], [1.553, 7.498, 8.809], [9.752, 8.802, 6.042], [9.444, 0.815, 5.453], [1.853, 4.984, 5.476], [4.671, 1.243, 11.343], [0.116, 5.068, 10.161], [3.52, 7.617, 13.232], [9.13, 0.456, 10.19], [3.745, 2.008, 12.436], [7.263, -0.063, 12.714], [5.266, 2.398, 10.337], [0.121, 3.906, 9.046], [8.699, 10.322, 7.92], [6.568, 5.547, 10.694], [7.962, 3.23, 10.794], [7.967, 9.162, 11.928], [0.742, 6.506, 9.738], [1.178, 1.602, 9.631], [2.088, 3.343, 7.41], [0.871, 4.815, 11.545], [8.745, 9.603, 9.343], [4.438, 3.146, 9.113], [9.857, 8.544, 9.778], [8.093, 1.313, 12.768], [5.295, 6.881, 6.441], [3.126, 0.588, 18.358], [7.866, 0.118, 23.738], [7.537, 8.868, 21.925], [7.222, 3.755, 18.193], [4.918, 5.409, 19.629], [1.091, 5.589, 17.81], [10.306, 0.123, 23.687], [5.009, 8.874, 21.728], [1.231, 8.882, 18.126], [2.447, 7.182, 17.511], [1.175, 3.618, 22.213], [2.614, 3.617, 23.74], [5.056, 7.122, 23.687], [9.011, 5.368, 23.313], [8.706, 5.079, 18.218], [7.865, 3.618, 23.742], [2.288, 1.868, 21.926], [1.85, -0.097, 16.827], [7.486, 7.062, 18.14], [2.781, 2.785, 16.503], [4.02, 2.331, 17.955], [9.063, -0.18, 19.484], [2.615, 0.117, 23.74], [8.476, 2.12, 18.496], [0.509, 1.34, 17.805], [0.987, 0.15, 20.175], [7.538, 1.869, 21.926], [3.76, 5.367, 23.314], [3.761, 8.866, 23.313], [6.425, 3.619, 22.215], [0.418, 6.037, 15.048], [10.394, 5.5, 19.407], [9.678, 1.692, 16.34], [2.287, 8.868, 21.925], [6.421, 3.809, 19.973], [3.285, 0.27, 15.386], [6.202, 7.177, 20.012], [0.414, 3.592, 19.914], [2.421, 3.791, 14.116], [6.543, 8.886, 17.856], [3.662, 6.941, 19.127], [1.668, 8.365, 15.85], [7.417, 0.233, 18.41], [1.174, 0.118, 22.214], [9.011, 1.868, 23.315], [10.306, 3.623, 23.684], [10.26, 1.875, 21.729], [9.149, 7.383, 19.186], [7.866, 7.118, 23.739], [1.175, 7.118, 22.212], [9.011, 8.868, 23.314], [2.615, 7.116, 23.738], [10.259, 8.877, 21.728], [10.259, 5.377, 21.728], [10.483, 8.864, 19.675], [0.427, 0.522, 15.451], [5.549, 3.395, 16.944], [1.73, 4.448, 15.961], [2.288, 5.367, 21.925], [10.246, 1.655, 19.637], [6.425, 7.118, 22.214], [6.253, -0.001, 20.061], [6.424, 0.117, 22.213], [3.766, 3.866, 19.142], [7.538, 5.367, 21.927], [10.306, 7.123, 23.684], [1.0, 7.08, 20.125], [3.76, 1.867, 23.315], [5.01, 1.874, 21.731], [5.055, 3.622, 23.686], [5.056, 0.12, 23.686], [5.009, 5.377, 21.73], [4.71, 8.004, 14.242], [3.858, 8.779, 17.211], [3.427, 2.044, 14.532], [3.021, 5.956, 16.107], [4.62, 9.117, 19.402], [8.897, 3.773, 13.247], [5.248, 9.913, 15.762], [10.351, 3.584, 15.907], [8.699, 5.114, 14.964], [1.904, 7.376, 13.427], [2.925, 4.213, 12.058], [7.798, 2.975, 16.022], [6.15, 5.574, 17.987], [6.414, 4.547, 14.602], [6.436, 7.064, 12.319], [10.163, 8.207, 11.887], [8.124, 7.207, 16.203], [8.608, 8.985, 15.367], [5.642, 0.906, 17.579], [4.092, 6.294, 12.429], [8.352, 0.06, 16.56], [5.446, 1.913, 14.812]]}, "run_times": ["melt and quench of 2 cells with the learned potential PET-MAD, 64 runs (166 atoms): 3,061 to 6,061 s each on 4 vCPUs (AMD EPYC, Intel Xeon).", "r²SCAN relaxation, 127 runs (166 atoms): 162 to 914 s each on 16 vCPUs (AMD EPYC, Intel Xeon).", "HSE06 single point, 4 runs (166 atoms): 492 to 948 s each on 16 vCPUs (AMD EPYC, Intel Xeon)."]}